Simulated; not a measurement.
{"formula": "Bi2Se3", "space_group": "R-3m", "property": "barrier to an ion's migration", "of": {"ion": "Se", "charge": -2, "mechanism": "vacancy", "path": "the easiest"}, "method": {"name": "r²SCAN+rVV10 in a supercell, on paths from nudged elastic bands in the learned potential PET-MAD", "program": "The DFT code, with UPET 0.3.1 and ASE 3.30 for the paths", "known_error": "For doubly charged ions in crystals without moments we have compared only four barriers with measurements, which plain r²SCAN missed by 0.1 to 0.3 eV, three of them too low."}, "notes": ["The barrier is the least energy, above the lowest form of one isolated vacancy, at which the hops that were found join into an endless path. The energy to make the vacancy, its binding to other defects, and zero-point motion are left out.", "The potential's own values and the size corrections come from structures that the learned potential PET-MAD relaxed and DFT didn't. The potential was trained on r²SCAN, and has no notion of charge.", "Each energy has its own size correction, for the strain between the defect and its periodic copies, which the potential finds in a cell of 320 atoms.", "An element's sites are numbered in the order in which the structure lists them.", "Fixed settings of the search for hops, unless a run says otherwise: BFGS relaxes the defect's forms to 0.015 eV/Å or for 150 steps, whichever comes first. A band starts with 5 to 9 images between its ends, and has springs of 1 eV/Å² and the improved tangent. FIRE moves it to 0.3 eV/Å or for 25 steps, and then, with its top image climbing and looser limits for the others, to 0.04 eV/Å or for 80 steps. A band that passes a resting place is split there. A top image that hasn't settled is then moved on its own, by BFGS. A hop is given up if its ends relax to other places, if over 0.12 eV/Å is left on its top image, or if an atom jumps over 2.2 Å between images. In a larger cell BFGS relaxes each form and saddle to 0.01 eV/Å or for 110 steps, with a saddle kept from moving along its band. Any band still running 120 minutes into the search is stopped, and so is any relaxation at 180 minutes.", "Fixed settings of DFT's correction of a hop: it takes up to 10 quasi-Newton steps, which start from the potential's force constants and move no atom over 0.2 Å. They end once the next is predicted to change the energy by under 0.02 eV, or 0.06 after the last that is allowed, and that change is added. A saddle whose first forces reach 0.15 eV/Å (rms) is also tested by a step off it, if any step is left.", "The values leave out spin–orbit coupling.", "The remaining notes are on the crystal's structure and ground state.", "Without spin–orbit coupling, the gap in r²SCAN+rVV10 of a compound of Pb, Bi or Po can be far wider than the real one, as it is in PbTe and Bi₂Te₃.", "With spin–orbit coupling a gap in r²SCAN+rVV10 is usually too narrow, so it needn't be nearer the real one than the gap without."], "caution": "Some of these results are doubtful; see the notes after them.", "values": {"barrier_eV": 1.12, "path_crosses_the_crystal": "in the ab plane", "hops_calculated_in_DFT": [{"between": "Se2 and Se2", "length_Å": 3.69, "saddle_above_the_lowest_form_eV": 1.12}, {"between": "Se2 and Se2", "length_Å": 4.14, "direction": "along a", "saddle_above_the_lowest_form_eV": 1.18}], "energy_above_the_lowest_form_eV": {"Se2": 0.0, "Se1": 0.41}, "neighbours_of_the_moving_ion": {"at_the_limiting_saddle": "2 Bi at 2.76 Å and 4 Se at 3.54 to 3.69 Å", "nearest_other_atom_there": "Bi at 3.86 Å", "nearest_Bi_there_had_they_not_moved": "3.46 Å", "nearest_Bi_when_it_is_on_its_lattice_site": "3 at 2.85 Å"}, "size_correction_in_the_barrier_eV": 0.02, "by_the_learned_potential_alone": {"barrier_eV": 1.15, "energies_along_the_limiting_hop_without_size_correction_eV": [0.0, 0.24, 0.74, 1.04, 1.13, 1.05, 0.78, 0.25, 0.01], "limiting_hop_bows_by_Å": 0.3}}, "structure": {"cell": {"a": 4.144, "c": 29.347}, "sites": [["Bi", "6c", 0, 0, 0.3992], ["Se", "3a", 0, 0, 0], ["Se", "6c", 0, 0, 0.2145]], "relaxed_in": "r²SCAN+rVV10", "starting_structure": "a measured one from the Crystallography Open Database"}, "ground_state": {"method": "r²SCAN+rVV10", "program": "dft", "energy_above_hull_meV_per_atom": 0, "magnetic_order": "none"}, "notes_on_the_results": {"notes": ["The supercell has 80 atoms and repeats every 13.7 Å, with the crystal's lattice held. The vacancy is made by removing Se²⁻, against a uniform background charge, so no polaron goes with it.", "As the potential relaxes it, without DFT, the vacancy is lowest at Se2. It is 0.30 eV higher at Se1.", "On the potential's vacancy and saddle, r²SCAN+rVV10 found forces of 0.09 eV/Å (rms). Relaxing them in r²SCAN+rVV10 moved atoms by up to 0.07 Å. That took 1 step for the vacancy and 1 step for the saddle.", "Joining hops into one network in all three directions takes 1.52 eV, by a calculation that rests partly on structures which only the potential relaxed.", "To the potential this lattice is squeezed, with a mean pressure of 0.8 GPa, which can shift its own values.", "In the supercell the potential has 1.13 eV for the saddle that limits its own easiest path, and on the same structures, with no atom moved, a second potential, PET-OMat, has 1.19 eV.", "The search follows a limited number of forms and hops, and can miss a lower path. Of 6 candidate hops, all were followed to a saddle."]}, "run_times": {"this_property": ["The learned potential PET-MAD, relaxations and nudged elastic bands for a vacancy's hops (79 atoms, at least 6 paths, minima and saddles relaxed again with 319 atoms): 7.0 min on 16 vCPUs (Intel Xeon).", "The learned potential PET-MAD, finite-difference Hessian to precondition DFT's steps, 4 runs (79 atoms): 76 to 97 s each on 4 vCPUs (AMD EPYC), summing to 5.9 min.", "r²SCAN+rVV10 single point, 8 runs (79 atoms, 4 k-points, charged cell): 59 s to 3.5 min each on 16 vCPUs, summing to 14 min.", "Together these used 5.9 vCPU-hours."]}}